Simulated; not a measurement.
{"material": "amorphous Ge₄₄Si₂₆Se₃₀", "family": "infrared chalcogenide glasses", "design": {"base": "Ge", "second": "Se", "second_percent": 30, "third": "Si", "third_percent": 26, "fourth": null, "fourth_percent": 0}, "nominal_atomic_percent": {"Ge": 44.0, "Se": 30.0, "Si": 26.0}, "method": "One cell of this glass, which learned potentials quenched from the melt and DFT then relaxed. One cell's values scatter about the glass's. The melts were cooled under a load, which was chosen to bring six trial glasses near their measured densities. So fast a quench leaves more disorder than a real glass has, and the composition may really crystallise or unmix. VASP then calculated the cells in r²SCAN+rVV10 at one k-point, without spin. A cell counts as relaxed if no force is over 0.15 eV/Å. A learned potential proposes how the ions follow a strain or a field, and directions in which it slides are pinned. That can leave one cell's modulus a fifth too high. The moduli are Voigt's averages, an upper bound. Neighbours are counted within 0.4 Å of the sum of their covalent radii but not across four-membered rings, and their means are over the atoms. The mean bond length averages each kind of bond's median. The formation energy is from the elements' crystals and molecules, whose runs had their own cutoff and k-meshes, with no correction. The electrons' responses are plain r²SCAN's. The spectrum is of independent electrons on a finer mesh, with the empty bands raised by HSE06's shift. Tauc's line is fitted where α is 100,000 to 400,000 per cm. The index is at 1550 nm, from that spectrum alone. The index leaves out the defects' absorption, below the Tauc gap or under 0.25 eV in r²SCAN. A nearly gapless cell's index can be a fifth from the others'.", "check_against_measurements": {"summary": "Against measurements on chalcogenide films and glasses, this method's mean error, and its root-mean-square error in a change, were: density 3% low and 4% (32 cases, and 1 with no value); Young's modulus 14% low and 20% (32 cases); index 7% high and 11% (18 cases); dielectric constant κ 4% high and 24% (8 cases, and 2 with no value); Tauc gap 22% low and 29% (27 cases). Over amorphous materials of all sorts, they were 1% high and 2% for 50 bond lengths, and 1% high and 13% for 53 coordination numbers. Between like materials the Tauc gap did no better than predicting no change. There were too few cases to judge dielectric constant κ. No formation energy or thermal conductivity was compared.", "properties": {"density": {"bar": "met", "least_change_taken_as_resolved": "10%"}, "Young's modulus": {"bar": "missed, with an error in a change of 20%, against a bar of 13% and 44% for predicting no change", "least_change_taken_as_resolved": "22%"}, "refractive index": {"bar": "missed, with an error in a change of 11%, against a bar of 3.5% and 22% for predicting no change", "least_change_taken_as_resolved": "13%"}, "mean bond length": {"bar": "missed, with an error in a change of 2.7% among films, against a bar of 2% and 22% for predicting no change", "least_change_taken_as_resolved": "4%"}, "mean coordination number": {"bar": "missed, with an error in a change of 13% (15% among films), against a bar of 10% and 69% for predicting no change", "least_change_taken_as_resolved": "17%"}}, "failed": {"Tauc gap, between like materials": "an error in a change of 29%, against a bar of 9% and 24% for predicting no change"}}, "atoms_in_the_cell": {"Ge": 44, "Se": 30, "Si": 26}, "density_g_per_cm3": 4.381, "youngs_modulus_gpa": 62.569, "mean_coordination": 3.38, "mean_bond_length_angstrom": 2.422, "formation_energy_ev_per_atom": -0.005, "static_dielectric_constant": 17.442, "refractive_index": 3.971, "tauc_gap_ev": 0.775, "bulk_modulus_gpa": 39.206, "shear_modulus_gpa": 25.352, "electronic_dielectric_constant": 12.851, "hse06_gap_between_levels_at_gamma_ev": 0.8, "failures": [], "structure_from_the_learned_potential": {"cubic_cell_side_angstrom": 13.378, "positions_angstrom": {"Ge": [[11.702, 9.94, 5.853], [6.485, 9.93, 8.765], [8.21, 1.71, 0.893], [9.651, 9.478, 0.12], [12.439, 12.581, 3.379], [8.9, 9.786, 9.237], [0.24, 12.655, 7.812], [3.204, 1.694, 6.985], [1.846, 2.624, 9.762], [0.58, 1.126, 3.997], [0.437, 5.333, 12.407], [4.454, 1.481, 13.164], [7.54, 5.925, 11.083], [8.526, 3.544, 12.718], [13.214, 1.438, 8.778], [2.66, 11.262, 1.367], [9.12, 8.147, 7.337], [1.65, 0.017, 5.979], [0.403, 11.464, 0.084], [8.543, 11.92, 3.012], [6.071, 7.027, 5.202], [11.55, 2.407, 7.303], [5.991, 1.465, 1.695], [11.884, 12.657, 1.053], [3.241, 8.918, 0.464], [5.149, 1.988, 5.409], [4.585, 4.316, 8.602], [7.074, 5.249, 3.672], [3.289, 12.641, 12.524], [6.147, 7.915, 10.315], [4.329, 6.698, 9.26], [7.458, 3.449, 10.291], [8.749, 3.854, 4.842], [5.326, 12.933, 4.922], [5.394, 3.322, 3.256], [0.856, 11.26, 9.71], [9.999, 4.855, 0.86], [13.16, 10.262, 3.912], [9.669, 8.821, 5.045], [5.398, 3.434, 11.826], [9.509, 2.037, 3.042], [11.394, 12.012, 7.156], [7.728, 8.34, 1.345], [11.522, 6.211, 13.001]], "Se": [[11.143, 12.13, 11.043], [12.739, 8.137, 7.071], [5.403, 11.129, 1.523], [6.152, 11.861, 10.251], [2.318, 3.88, 7.571], [10.042, 3.642, 8.754], [6.991, 12.123, 6.484], [12.56, 3.862, 5.686], [2.662, 0.349, 2.796], [3.674, 6.728, 5.43], [0.938, 2.369, 0.047], [4.28, 7.42, 1.958], [12.403, 9.029, 10.547], [11.341, 2.356, 11.971], [5.145, 9.14, 12.302], [0.884, 6.698, 3.156], [3.787, 1.02, 9.177], [8.347, 13.151, 12.872], [7.149, 6.719, 7.399], [8.663, 0.417, 9.302], [7.237, 2.64, 6.62], [6.125, 9.351, 4.674], [2.303, 7.894, 9.152], [1.578, 7.822, 12.49], [11.459, 3.248, 2.187], [6.593, 5.1, 13.295], [3.607, 4.816, 10.944], [3.67, 10.149, 7.04], [0.009, 5.171, 9.977], [3.208, 4.029, 2.568]], "Si": [[10.983, 6.682, 7.44], [8.866, 6.374, 2.372], [12.457, 8.119, 2.929], [6.291, 12.742, 2.762], [2.806, 7.927, 3.633], [2.882, 10.118, 9.239], [9.613, 11.809, 0.831], [11.19, 5.531, 9.441], [10.349, 0.545, 6.203], [12.192, 1.647, 0.584], [10.742, 5.248, 5.579], [8.082, 9.6, 3.453], [12.436, 0.63, 10.844], [4.296, 10.918, 11.031], [2.241, 10.302, 3.712], [10.005, 11.902, 9.078], [11.655, 8.307, 0.736], [1.015, 12.785, 11.569], [2.795, 2.135, 1.36], [13.184, 9.275, 12.71], [3.24, 11.703, 5.417], [10.609, 6.922, 3.92], [10.076, 8.873, 11.122], [8.217, 0.55, 7.073], [10.242, 13.332, 3.998], [9.955, 6.543, 11.204]]}}, "structure_relaxed_by_dft": {"cubic_cell_side_angstrom": 13.362, "positions_angstrom": {"Ge": [[11.657, 9.914, 5.799], [6.398, 9.991, 8.709], [8.25, 1.814, 0.953], [9.595, 9.494, 0.076], [12.459, 12.559, 3.384], [8.833, 9.785, 9.18], [0.228, 12.591, 7.827], [3.165, 1.677, 6.979], [1.886, 2.535, 9.828], [0.562, 1.126, 4.009], [0.439, 5.33, 12.445], [4.516, 1.471, 13.157], [7.54, 5.941, 11.034], [8.538, 3.58, 12.688], [13.232, 1.429, 8.767], [2.625, 11.224, 1.384], [9.071, 8.139, 7.315], [1.609, 13.346, 5.968], [0.391, 11.458, 0.124], [8.541, 11.915, 3.062], [6.045, 7.025, 5.177], [11.571, 2.433, 7.296], [6.022, 1.502, 1.727], [11.835, 12.674, 1.058], [3.3, 8.912, 0.455], [5.097, 1.965, 5.398], [4.595, 4.262, 8.755], [7.07, 5.241, 3.661], [3.322, 12.588, 12.569], [6.187, 7.952, 10.25], [4.345, 6.664, 9.312], [7.393, 3.446, 10.273], [8.759, 3.808, 4.796], [5.304, 12.881, 4.907], [5.358, 3.336, 3.287], [0.85, 11.221, 9.772], [10.001, 4.888, 0.841], [13.137, 10.221, 3.888], [9.622, 8.776, 5.009], [5.42, 3.5, 11.897], [9.577, 2.051, 3.042], [11.362, 11.979, 7.127], [7.653, 8.347, 1.283], [11.511, 6.255, 12.962]], "Se": [[11.12, 12.117, 11.026], [12.691, 8.105, 7.041], [5.497, 11.148, 1.366], [6.142, 11.901, 10.251], [2.353, 3.887, 7.672], [10.025, 3.64, 8.747], [6.985, 12.13, 6.499], [12.609, 3.925, 5.715], [2.678, 0.337, 2.838], [3.65, 6.661, 5.404], [0.977, 2.232, 13.352], [4.313, 7.39, 1.958], [12.45, 9.051, 10.481], [11.327, 2.38, 11.942], [5.221, 9.124, 12.262], [0.863, 6.669, 3.051], [3.762, 0.87, 9.119], [8.344, 13.218, 12.916], [7.139, 6.643, 7.36], [8.668, 0.436, 9.302], [7.219, 2.652, 6.569], [6.101, 9.356, 4.689], [2.293, 7.818, 9.173], [1.598, 7.799, 12.496], [11.51, 3.318, 2.177], [6.637, 5.189, 13.314], [3.592, 4.882, 11.094], [3.406, 9.979, 6.966], [0.021, 5.193, 9.98], [3.135, 3.983, 2.579]], "Si": [[10.931, 6.668, 7.413], [8.815, 6.383, 2.302], [12.413, 8.098, 2.883], [6.278, 12.718, 2.742], [2.795, 7.877, 3.6], [2.881, 10.044, 9.25], [9.574, 11.802, 0.858], [11.201, 5.522, 9.406], [10.349, 0.582, 6.213], [12.173, 1.673, 0.59], [10.728, 5.227, 5.55], [8.048, 9.58, 3.416], [12.416, 0.636, 10.83], [4.311, 10.905, 11.009], [2.249, 10.246, 3.71], [9.965, 11.897, 9.056], [11.636, 8.369, 0.692], [1.012, 12.794, 11.623], [2.807, 2.088, 1.36], [13.214, 9.279, 12.68], [3.226, 11.655, 5.415], [10.562, 6.868, 3.869], [10.047, 8.902, 11.057], [8.214, 0.584, 7.077], [10.281, 13.327, 4.026], [9.963, 6.569, 11.145]]}}, "run_times": ["melt and quench on a learned NEP in LAMMPS, and an anneal on PET-MAD-S 1.6, 6 runs (100 atoms): 958 to 1,018 s each on 4 vCPUs (Intel Xeon).", "r²SCAN+rVV10 relaxation in VASP, 6 runs (100 atoms): 232 to 1,018 s each on 16 vCPUs (AMD EPYC, Intel Xeon).", "r²SCAN response to a field in VASP, 4 runs (100 atoms): 897 to 2,102 s each on 16 vCPUs (AMD EPYC, Intel Xeon).", "r²SCAN+rVV10 force constants in VASP, 4 runs (100 atoms): 338 to 516 s each on 16 vCPUs (AMD EPYC, Intel Xeon).", "r²SCAN+rVV10 elastic constants in VASP, 6 runs (100 atoms): 521 to 892 s each on 16 vCPUs (AMD EPYC, Intel Xeon).", "HSE06 levels in VASP, 4 runs (100 atoms): 95 to 151 s each on 16 vCPUs (AMD EPYC, Intel Xeon).", "r²SCAN optical spectrum in VASP, 4 runs (100 atoms): 311 to 354 s each on 16 vCPUs (AMD EPYC, Intel Xeon)."]}